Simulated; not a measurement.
{"formula": "Cu2NpBr6", "space_group": "P2_1/c", "property": "band gap", "method": {"name": "HSE06, without phonons or spin–orbit coupling", "program": "dft", "known_error": "We have no test on such magnets, and in our tests on four magnetic dioxides of actinides HSE06 missed the measured gap by 0.3 eV on average."}, "notes": ["Whether the gap is direct is judged in the zone of the magnetic cell, which is twice as large as the crystal's primitive cell and folds its bands.", "Spin–orbit coupling, which is left out, splits a partly filled f shell, and may change this gap markedly.", "The remaining notes are on the crystal's structure and ground state.", "r²SCAN binds monovalent Cu in halides too weakly against divalent Cu and the metal, by 0.3 to 0.5 eV for each Cu atom in our tests against measurement. So it makes the real CuCl, CuBr and CuI unstable, and halides with less Cu too stable.", "A partly filled 5f shell has several states in r²SCAN, and a calculation can end in one that is up to 0.1 eV per atom above the lowest, with another gap and another ranking of the magnetic orders.", "The ground state's moments on neptunium are the spins alone, without the orbital moments that spin–orbit coupling brings. The real moments on neptunium, and their order, may be quite different, or they may vanish.", "r²SCAN puts the filled 5f levels of neptunium too high and the empty ones too low, so the real gap may be much wider than r²SCAN's, as it was by 1.5 to 2 eV in our tests of three dioxides.", "r²SCAN+rVV10 can choose the wrong magnetic order, or give one to a crystal that really has none."], "caution": "The crystal's structure or ground state is in some doubt; see the notes after the results.", "values": {"band_gap_eV": 2.31, "gap_type": "indirect, but nearly direct", "least_direct_gap_eV": 2.32, "band_gap_with_spin_orbit_eV": null}, "structure": {"cell": {"a": 6.521, "b": 6.738, "c": 13.401, "beta": 117.89}, "sites": [["Cu", "4e", 0.5446, 0.0972, 0.1004], ["Np", "2a", 0, 0, 0], ["Br", "4e", 0.063, 0.6808, 0.3282], ["Br", "4e", 0.2525, 0.172, 0.4949], ["Br", "4e", 0.4084, 0.6757, 0.6625]], "relaxed_in": "r²SCAN+rVV10", "starting_structure": "a calculated one from the Alexandria database"}, "ground_state": {"method": "r²SCAN+rVV10", "program": "dft", "energy_above_hull_meV_per_atom": 17, "band_gap_eV": 1.08, "band_gap_with_spin_orbit_eV": 1.06, "magnetic_order": "antiferromagnetic", "kind_of_order_is_decided_in_this_method": false}, "notes_on_the_results": {"notes": ["HSE06 with spin–orbit coupling isn't set up here for magnets. The change that the coupling makes in r²SCAN+rVV10 would leave a gap of 2.30 eV, but what it does to this partly filled shell there needn't hold in HSE06.", "The remaining notes are on the crystal's structure and ground state.", "The crystal's relaxation moved far from the starting structure.", "The magnetic order is undecided, since the lowest states are too close to rank with confidence.", "The gap depends on the order: in r²SCAN+rVV10 and on the same k-points, another state, with a net moment of 3.0 μB per formula unit, has a gap that is 0.09 eV narrower."]}, "run_times": {"this_property": ["HSE06 single point with band energies, 2 runs (36 atoms, 9 k-points, bands at 9 k-points, spin-polarised): 36 to 38 min each on 32 vCPUs (Intel Xeon).", "PBEsol+U single point, with its SCF unconverged, 2 runs (36 atoms, 9 k-points, spin-polarised): 6.0 to 8.7 min each on 4 vCPUs (Intel Xeon).", "PBEsol+U single point (36 atoms, 9 k-points, spin-polarised): 8.0 min on 16 vCPUs (Intel Xeon).", "PBEsol+U single point (36 atoms, 9 k-points, spin-polarised): 2.4 min on 4 vCPUs (Intel Xeon).", "PBEsol+U search for the lowest filling of the orbitals (36 atoms, 9 k-points, spin-polarised, light settings): 9.0 min on 16 vCPUs (Intel Xeon).", "Together these used 45 vCPU-hours."]}}